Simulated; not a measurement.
{"material": "amorphous SiO₂/largely crystalline HfO₂ with an oxide layer of 50% Sr and 50% Y", "family": "dipole layers between amorphous silica and largely crystalline hafnia", "design": {"dopant": "Sr", "codopant": "Y", "share": 50}, "added_cations_1e14_per_cm2": {"Sr": 3.63, "Y": 3.63}, "method": "Learned potentials made this structure. NEP89 quenched the two films, and PET-MAD relaxed them, and then, with every mass set to 25 u, melted the middle of the stack at 5000 K, held it at 3200 K for 4.5 ps, cooled it to 1400 K in 9 ps and then to 100 K, and relaxed it. r²SCAN at 500 eV (PAW, Γ point, dipole correction) then relaxed it for up to 12 steps, towards 0.12 eV/Å. Atoms tagged 0 stayed where the potentials put them, and those tagged 2 moved as one body. The undoped stacks' and crystalline oxides' values were calculated beforehand in the DFT code, with the same PAW files. A threshold shift is the vacuum step of a blank, which is the same stack with a layer of HfO₂, less this stack's.", "check_against_measurements": "This method missed its check: for six elements, differences between mean shifts were 0.32 V off, where 0.25 was allowed and predicting no change gives 0.44. That supports a large change's direction, and not its size. The other quantities are unchecked. Measured with Sr alone, in other stacks: the most negative of five caps of unknown dose (Kirsch et al., Applied Physics Letters, 2008), whose shifts were 0.25 to 0.6 V in size (Sivasubramani et al., VLSI Symposium 2007). Measured with Y alone, in other stacks: −0.14 V for 0.1 nm of its oxide, and −0.22 V for 0.7 nm (Zheng et al., IEEE Transactions on Electron Devices, 2022).", "limits": "There is no silicon channel, gate metal or fixed charge, and the layer was put at the interface by hand. The potentials have no explicit long-range electrostatics. PET-MAD's energies favour large dipoles more than r²SCAN's do, so it probably exaggerates differences between layers. The slab's free faces can set its gap. The melt's height is fixed by an assumed volume for each oxide, which the added thickness mostly repeats.", "note": "This is one small glass. Its step scatters from glass to glass by 0.6 to 1.2 V, depending on the layer, so only the mean of many is a prediction. A state's shares are as the DFT code divides it among the atoms, and another division would give other shares.", "zero_of_the_shifts": "The blank only adds HfO₂ to HfO₂, which should shift nothing, yet its vacuum step lies 0.26 ± 0.05 V from that of the stack with no layer, for an unknown cause. So the zero of these shifts is unsure by about that much, and those from the blank were mostly more negative than the measured ones.", "threshold_shift_of_all_cells_V": {"mean": -0.611, "standard_error": 0.078, "cells": 128, "mean_from_the_stack_with_no_layer": -0.346}, "r2SCAN": {"vacuum_step_hafnia_less_silica_eV": -1.062, "slab_gap_eV": 3.576, "highest_filled_state_shares": {"O": 0.94, "Si": 0.03, "Hf": 0.0, "Y": 0.0, "Sr": 0.03}, "lowest_empty_state_shares": {"O": 0.39, "Si": 0.0, "Hf": 0.61, "Y": 0.0, "Sr": 0.0}, "threshold_shift_V": -0.304, "largest_force_left_eV_per_angstrom": 0.111, "dopants": {"Sr": {"effective_coordination_number": 4.24, "oxygen_bond_angstrom": 2.449, "share_of_its_oxygens_on_Si": 0.67, "share_of_its_oxygens_on_Hf": 0.33}, "Y": {"effective_coordination_number": 5.06, "oxygen_bond_angstrom": 2.241, "share_of_its_oxygens_on_Si": 0.41, "share_of_its_oxygens_on_Hf": 0.59}}, "Si_O_Si_bridges": 43, "oxygens_on_one_Si": 10, "O_O_bonds": 0}, "structure_from_the_learned_potentials": {"cell_angstrom": [10.5, 10.5, 29.0], "elements": "O O O O O Si Si O Si Si Si Si O O O O O O Si O O O Si O Si Si O Si Si O O O O O O Si O O O O Si O O O O Si Si Si O O O Si Si Si O O O O O O O Si O O O Si O O Si Si O O Hf O O O Hf Hf O O O O Hf O O Hf O O Hf O Hf O O O Hf O O O O O Hf Hf O O O O O O O Hf O O O O O O O Hf Hf Hf Hf O O O O O Hf O O Hf Hf O O Hf Hf O O Hf Hf O Hf Hf O O Y Y Sr O O O Sr O Sr O O Y O Y Sr O O O", "tags": "000111011101001011000011101100111010001100010100101011000010011110001111122112112121112111222211122221122222211211121122211122222212112112111221111111111111111111", "positions_angstrom": [[0.65, 7.372, 8.499], [7.923, 1.244, 8.728], [8.606, 9.774, 5.715], [0.494, 6.093, 15.052], [3.29, 10.24, 10.641], [8.151, 6.593, 9.765], [7.054, 9.508, 6.157], [0.205, 5.754, 12.533], [8.285, 2.772, 9.038], [3.823, 5.751, 12.774], [3.577, 5.791, 7.09], [6.733, 0.555, 13.341], [9.646, 9.429, 8.022], [1.666, 3.479, 5.163], [9.025, 7.975, 10.047], [0.365, 2.667, 7.261], [6.847, 4.516, 12.548], [1.676, 6.892, 10.742], [6.63, 6.561, 6.893], [2.725, 1.775, 6.784], [2.504, 6.864, 6.491], [7.392, 6.573, 8.337], [7.706, 3.337, 11.875], [1.109, 1.092, 11.395], [6.774, 6.164, 12.447], [6.426, 0.661, 8.465], [5.622, 0.466, 9.801], [10.094, 4.173, 10.49], [10.016, 9.482, 6.454], [9.395, 3.806, 5.39], [9.799, 2.865, 9.571], [9.28, 5.427, 9.861], [5.65, 10.439, 12.28], [0.58, 0.2, 6.271], [7.996, 10.049, 13.664], [1.262, 1.297, 7.274], [8.175, 3.65, 7.703], [7.003, 2.709, 5.464], [7.32, 3.229, 10.284], [3.498, 5.191, 11.228], [0.353, 3.848, 6.114], [1.536, 0.612, 8.703], [5.041, 6.431, 7.181], [4.242, 2.048, 11.548], [3.737, 4.37, 6.344], [1.193, 7.041, 12.317], [5.783, 1.675, 5.773], [3.136, 2.977, 5.779], [7.725, 7.053, 13.337], [4.432, 2.27, 5.046], [7.545, 1.904, 12.673], [7.929, 3.869, 6.116], [2.356, 5.527, 10.104], [1.762, 0.177, 10.265], [6.676, 9.743, 7.73], [6.801, 7.912, 5.988], [5.627, 1.62, 7.407], [6.175, 0.134, 5.331], [7.014, 6.483, 10.866], [0.434, 5.36, 6.731], [0.163, 8.031, 6.038], [10.294, 8.532, 9.191], [0.705, 9.358, 10.233], [6.704, 8.412, 16.28], [2.635, 6.875, 13.143], [0.928, 6.899, 6.944], [2.892, 5.455, 8.521], [7.207, 5.324, 6.006], [4.657, 0.612, 11.104], [10.313, 5.014, 14.007], [1.214, 4.351, 10.367], [0.587, 8.36, 13.024], [10.452, 2.46, 18.669], [1.503, 0.146, 21.941], [10.247, 8.251, 23.951], [6.761, 6.644, 20.285], [6.863, 7.974, 18.382], [3.25, 1.563, 22.425], [3.746, 4.585, 13.832], [10.262, 1.246, 20.351], [6.752, 0.193, 23.896], [1.814, 3.645, 18.853], [10.248, 6.811, 22.428], [10.256, 8.429, 16.197], [3.351, 9.152, 20.014], [8.531, 5.466, 19.843], [4.999, 7.926, 22.138], [8.469, 9.236, 18.133], [1.604, 10.183, 19.827], [5.071, 9.025, 18.208], [5.0, 9.399, 23.526], [8.51, 5.397, 21.942], [3.249, 0.193, 23.897], [8.496, 7.923, 22.14], [3.243, 2.293, 18.29], [3.327, 1.252, 20.252], [6.086, 0.929, 14.754], [6.746, 8.252, 23.954], [4.999, 2.677, 22.134], [6.751, 5.442, 23.897], [5.0, 4.148, 23.525], [1.283, 5.363, 19.76], [1.52, 1.061, 18.308], [10.252, 5.442, 23.901], [3.25, 5.444, 23.899], [3.25, 8.253, 23.952], [8.511, 0.146, 21.942], [1.502, 5.396, 21.942], [10.252, 0.191, 23.899], [10.188, 7.964, 18.178], [5.257, 6.455, 18.123], [8.5, 2.674, 22.139], [3.212, 6.206, 19.98], [1.626, 8.634, 18.296], [0.762, 6.114, 18.03], [1.499, 7.924, 22.141], [6.703, 3.308, 16.784], [3.431, 7.787, 17.937], [3.248, 6.814, 22.427], [6.747, 6.813, 22.428], [1.5, 9.398, 23.527], [5.04, 1.086, 18.074], [4.675, 3.605, 18.942], [10.308, 3.196, 16.891], [5.004, 0.15, 21.941], [10.252, 3.002, 23.949], [8.5, 9.397, 23.527], [6.748, 3.003, 23.95], [1.502, 2.674, 22.137], [1.502, 4.148, 23.526], [8.522, 10.498, 19.782], [3.252, 3.002, 23.951], [10.254, 9.298, 19.832], [5.146, 5.351, 19.781], [6.749, 1.564, 22.426], [10.228, 6.654, 20.33], [8.496, 1.605, 18.409], [8.503, 4.148, 23.526], [4.996, 10.345, 19.866], [6.673, 1.3, 20.295], [6.586, 2.56, 18.544], [10.251, 1.561, 22.425], [5.001, 5.399, 21.94], [6.797, 9.294, 19.995], [8.386, 8.211, 14.953], [1.467, 4.518, 16.336], [8.507, 2.685, 15.407], [8.81, 4.751, 14.421], [8.464, 6.627, 18.199], [3.2, 3.099, 16.517], [4.956, 4.77, 15.959], [9.335, 3.676, 11.871], [9.711, 10.186, 11.987], [2.952, 6.409, 16.52], [3.381, 8.994, 16.207], [5.227, 10.082, 16.244], [7.0, 4.172, 19.672], [1.687, 7.872, 15.216], [2.354, 2.926, 12.551], [5.228, 6.538, 12.808], [0.754, 3.703, 14.243], [10.001, 4.092, 19.789]]}, "structure_after_r2SCAN": {"cell_angstrom": [10.5, 10.5, 29.0], "elements": "O O O O O Si Si O Si Si Si Si O O O O O O Si O O O Si O Si Si O Si Si O O O O O O Si O O O O Si O O O O Si Si Si O O O Si Si Si O O O O O O O Si O O O Si O O Si Si O O Hf O O O Hf Hf O O O O Hf O O Hf O O Hf O Hf O O O Hf O O O O O Hf Hf O O O O O O O Hf O O O O O O O Hf Hf Hf Hf O O O O O Hf O O Hf Hf O O Hf Hf O O Hf Hf O Hf Hf O O Y Y Sr O O O Sr O Sr O O Y O Y Sr O O O", "tags": "000111011101001011000011101100111010001100010100101011000010011110001111122112112121112111222211122221122222211211121122211122222212112112111221111111111111111111", "positions_angstrom": [[0.65, 7.372, 8.499], [7.923, 1.244, 8.728], [8.606, 9.774, 5.715], [0.452, 6.113, 14.97], [3.282, 10.214, 10.629], [8.149, 6.596, 9.76], [7.054, 9.508, 6.157], [0.179, 5.754, 12.463], [8.275, 2.775, 9.037], [3.795, 5.772, 12.74], [3.577, 5.791, 7.09], [6.686, 0.579, 13.313], [9.646, 9.429, 8.022], [1.666, 3.479, 5.163], [9.022, 7.971, 10.041], [0.365, 2.667, 7.261], [6.791, 4.53, 12.519], [1.67, 6.891, 10.708], [6.63, 6.561, 6.893], [2.725, 1.775, 6.784], [2.504, 6.864, 6.491], [7.392, 6.573, 8.337], [7.658, 3.356, 11.844], [1.11, 1.079, 11.401], [6.737, 6.179, 12.422], [6.426, 0.661, 8.465], [5.61, 0.474, 9.793], [10.078, 4.18, 10.486], [10.016, 9.482, 6.454], [9.395, 3.806, 5.39], [9.784, 2.865, 9.575], [9.274, 5.43, 9.836], [5.622, 10.409, 12.266], [0.58, 0.2, 6.271], [7.957, 10.089, 13.662], [1.262, 1.297, 7.274], [8.175, 3.65, 7.703], [7.003, 2.709, 5.464], [7.285, 3.25, 10.252], [3.482, 5.186, 11.208], [0.353, 3.848, 6.114], [1.536, 0.612, 8.703], [5.041, 6.431, 7.181], [4.233, 2.028, 11.543], [3.737, 4.37, 6.344], [1.172, 7.042, 12.272], [5.783, 1.675, 5.773], [3.136, 2.977, 5.779], [7.683, 7.071, 13.314], [4.432, 2.27, 5.046], [7.483, 1.92, 12.628], [7.929, 3.869, 6.116], [2.341, 5.523, 10.087], [1.757, 0.169, 10.263], [6.676, 9.743, 7.73], [6.801, 7.912, 5.988], [5.627, 1.62, 7.407], [6.175, 0.134, 5.331], [6.999, 6.49, 10.847], [0.434, 5.36, 6.731], [0.163, 8.031, 6.038], [10.289, 8.53, 9.191], [0.696, 9.361, 10.228], [6.591, 8.444, 16.206], [2.605, 6.882, 13.106], [0.928, 6.899, 6.944], [2.892, 5.455, 8.521], [7.207, 5.324, 6.006], [4.638, 0.591, 11.093], [10.269, 5.028, 13.94], [1.198, 4.349, 10.337], [0.566, 8.368, 12.964], [10.359, 2.517, 18.585], [1.401, 0.186, 21.849], [10.145, 8.291, 23.859], [6.664, 6.697, 20.191], [6.763, 8.023, 18.314], [3.148, 1.602, 22.332], [3.718, 4.604, 13.796], [10.166, 1.295, 20.255], [6.65, 0.232, 23.804], [1.724, 3.702, 18.76], [10.146, 6.851, 22.336], [10.177, 8.468, 16.131], [3.253, 9.208, 19.941], [8.434, 5.516, 19.757], [4.897, 7.965, 22.045], [8.364, 9.297, 18.04], [1.503, 10.239, 19.737], [4.973, 9.075, 18.132], [4.898, 9.438, 23.434], [8.409, 5.437, 21.85], [3.148, 0.233, 23.805], [8.394, 7.963, 22.048], [3.146, 2.341, 18.209], [3.219, 1.302, 20.155], [6.024, 0.986, 14.708], [6.644, 8.291, 23.862], [4.897, 2.717, 22.042], [6.649, 5.482, 23.804], [4.898, 4.188, 23.433], [1.184, 5.414, 19.67], [1.422, 1.111, 18.208], [10.15, 5.482, 23.809], [3.148, 5.483, 23.807], [3.148, 8.293, 23.86], [8.409, 0.185, 21.85], [1.4, 5.435, 21.85], [10.15, 0.231, 23.807], [10.093, 8.017, 18.118], [5.167, 6.497, 18.041], [8.398, 2.714, 22.047], [3.118, 6.26, 19.881], [1.532, 8.681, 18.223], [0.664, 6.166, 17.944], [1.397, 7.964, 22.049], [6.635, 3.38, 16.713], [3.341, 7.826, 17.878], [3.146, 6.853, 22.334], [6.645, 6.852, 22.336], [1.398, 9.438, 23.435], [4.942, 1.138, 17.98], [4.575, 3.655, 18.869], [10.213, 3.249, 16.811], [4.902, 0.19, 21.849], [10.15, 3.041, 23.856], [8.398, 9.437, 23.434], [6.646, 3.042, 23.858], [1.401, 2.714, 22.045], [1.4, 4.187, 23.434], [8.42, 10.557, 19.689], [3.15, 3.042, 23.859], [10.149, 9.358, 19.748], [5.055, 5.396, 19.699], [6.647, 1.604, 22.334], [10.126, 6.711, 20.23], [8.398, 1.661, 18.328], [8.401, 4.187, 23.434], [4.892, 10.4, 19.781], [6.568, 1.354, 20.201], [6.486, 2.61, 18.456], [10.149, 1.601, 22.333], [4.899, 5.438, 21.848], [6.698, 9.347, 19.914], [8.299, 8.235, 14.944], [1.39, 4.565, 16.283], [8.43, 2.726, 15.342], [8.767, 4.781, 14.353], [8.368, 6.68, 18.107], [3.11, 3.132, 16.434], [4.877, 4.821, 15.925], [9.285, 3.687, 11.849], [9.709, 10.196, 12.003], [2.864, 6.452, 16.471], [3.293, 9.031, 16.134], [5.126, 10.118, 16.166], [6.906, 4.242, 19.548], [1.608, 7.913, 15.166], [2.356, 2.927, 12.549], [5.191, 6.573, 12.752], [0.701, 3.714, 14.176], [9.905, 4.153, 19.692]]}, "run_times": ["melt and quench of 2 cells with the learned potential PET-MAD, 64 runs (162 atoms): 1,998 to 7,492 s each on 4 vCPUs (AMD EPYC, Intel Xeon).", "r²SCAN relaxation, 128 runs (162 atoms): 122 to 1,138 s each on 16 vCPUs (AMD EPYC, Intel Xeon).", "HSE06 single point, 4 runs (162 atoms): 464 to 1,174 s each on 16 vCPUs (AMD EPYC, Intel Xeon)."]}